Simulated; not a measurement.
{"formula": "Pd2SnGe", "space_group": "P2_1/c", "property": "relaxed structure and formation energy", "method": {"name": "r²SCAN", "program": "dft", "known_error": "On alloys and other crystals with few anions or none in our tests, it missed measured formation enthalpies by 0.05 eV per atom and volumes by 1.5% on average. Its competing phases and elements may have used any of our builds. Put on one zero, their energies agreed within 0.13 meV per atom in nine of ten, but about one magnetic run in fifty ended in another state."}, "notes": ["A learned potential took the relaxation's first steps, and DFT finished it. No distortion of lower symmetry was looked for, except any that an order of spins or orbitals brings, so the crystal may be unstable against one.", "The values with spin–orbit coupling rest on a further run, with no atom moved. All the others leave it out.", "The hull is built from a list of measured and predicted phases of these elements, in the same method. Most of those were relaxed by a learned potential and then loosely by DFT, which in a few left the potential's cell as it was.", "In our tests the cohesive energies of 22 transition metals missed by 0.4 eV per atom on average, and a compound carries its elements' errors in proportion.", "The states at the Fermi level are averaged over about 0.1 eV.", "A label such as Pd1 counts that element's sites, in the structure's order.", "The formation energy is relative to fcc Pd (ferromagnetic in r²SCAN, unlike the real metal; the moments lower that metal by about 10 meV per Pd atom), grey Sn and diamond Ge.", "Our list of phases has no other structure of this formula, so none was compared.", "r²SCAN puts grey tin, the reference for Sn, about 0.1 eV per atom too far below white tin, the metal (against the real difference in Mehl et al., arXiv:2010.07168). So a metal's formation energy can be about 0.1 eV too high for each Sn atom, as our fit to measured intermetallics also finds, with a wide scatter. That changes its energy above the hull only where elemental Sn is a competing phase."], "structure": {"cell": {"a": 7.398, "b": 6.485, "c": 5.934, "beta": 90.14}, "sites": [["Pd", "4e", 0.1048, 0.1919, 0.4973], ["Pd", "4e", 0.346, 0.7009, 0.0084], ["Sn", "4e", 0.3769, 0.095, 0.1991], ["Ge", "4e", 0.1191, 0.5666, 0.3123]], "relaxed_in": "r²SCAN", "before_relaxation": {"source": "a calculated one from the Alexandria database", "space_group": "P2_1/c", "cell": {"a": 7.395, "b": 6.536, "c": 6.024, "beta": 90.13}, "sites": [["Pd", "4e", 0.1043, 0.1911, 0.4959], ["Pd", "4e", 0.3446, 0.6971, 0.0091], ["Sn", "4e", 0.3777, 0.0943, 0.1965], ["Ge", "4e", 0.1191, 0.565, 0.3134]]}}, "values": {"formation_energy_eV_per_atom": -0.456, "energy_above_hull_meV_per_atom": 5, "cohesive_energy_eV_per_atom": 4.29, "band_gap_eV": 0.0, "states_at_fermi_level_per_eV_per_atom": 0.3, "unenhanced_sommerfeld_coefficient_mJ_per_K2_per_mol_of_atoms": 0.71, "density_g_per_cm3": 9.43, "volume_Å3_per_atom": 17.79, "magnetic_order": "none", "formation_energy_with_spin_orbit_eV_per_atom": -0.451, "band_gap_with_spin_orbit_eV": 0.0, "states_at_fermi_level_with_spin_orbit_per_eV_per_atom": 0.3, "dimensions_of_bonding": 3, "is_polar": false, "nearest_neighbours_Å": {"Pd–Ge": 2.51, "Pd–Sn": 2.67}, "neighbours": {"Pd1": "4 Ge at 2.51 to 2.67 Å, 2 Sn at 2.72 and 2.76 Å and 4 Pd (1 at 2.93, 2 at 3.06 and 1 at 3.11 Å)", "Pd2": "2 Ge at 2.54 and 2.62 Å, 4 Sn at 2.67 to 2.80 Å and 3 Pd (2 at 3.03 and 1 at 3.11 Å)", "Sn": "6 Pd at 2.67 to 2.80 Å, 1 Ge at 3.16 Å and 1 Sn at 3.23 Å", "Ge": "6 Pd at 2.51 to 2.67 Å, 1 Ge at 2.97 Å and 1 Sn at 3.16 Å"}, "lowest_mixture_of_other_formulas": [{"formula": "PdGe", "space_group": "Pnma", "share_of_atoms": 0.5, "formation_energy_eV_per_atom": -0.418, "structure_is_from": "the Materials Project"}, {"formula": "PdSn", "space_group": "Pnma", "share_of_atoms": 0.5, "formation_energy_eV_per_atom": -0.503, "structure_is_from": "the Materials Project"}], "energy_above_that_mixture_meV_per_atom": 5}, "notes_on_the_results": {"notes": ["The relaxed crystal is itself among the listed phases, one from Alexandria.", "No lower state came from starting with parallel spins.", "Its electrons could fill whole bands, but these overlap the next by at least 1.63 eV."]}, "run_times": {"relaxation_and_ground_state": ["The learned potential PET-MAD, first guess at the structure, which DFT may not use (16 atoms): 10 s on 4 vCPUs (AMD EPYC).", "r²SCAN single point, 2 runs (16 atoms): 27 s (36 k-points, spin-polarised) and 30 s (120 k-points, light settings) on 4 vCPUs (Intel Xeon).", "r²SCAN single point, 3 runs (16 atoms): from 8 s (120 k-points, spin-polarised, light settings) to 17 s (300 k-points) on 16 vCPUs, summing to 38 s.", "r²SCAN relaxation, 2 runs (16 atoms): 18 s (150 k-points, 6 steps) and 43 s (300 k-points, 5 steps) on 16 vCPUs.", "r²SCAN single point with band energies (16 atoms, 160 k-points, bands at 240 k-points): 32 s on 16 vCPUs (Intel Xeon).", "r²SCAN single point with density of states (16 atoms, 80 k-points, 640-point k-mesh for the density of states): 21 s on 16 vCPUs (AMD EPYC).", "r²SCAN+SOC single point with density of states (16 atoms, 80 k-points, 640-point k-mesh for the density of states): 75 s on 16 vCPUs (AMD EPYC).", "Together these used 65 vCPU-minutes."]}}